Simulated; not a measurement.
{"formula": "CaZnO2", "space_group": "Pna2_1", "property": "doping limits", "method": {"name": "r²SCAN supercells of the charged native defects, at one k-point, corrected for their size, and set against HSE06's band edges", "program": "VASP 6.6.1, with our DFT code for the band edges and the permittivity, and pydefect 0.10.1 for the correction", "known_error": "Where two crystals' limits differed by 0.75 eV or more, the one with the lower value had reached the higher measured carrier density in 26 of 26 p-type pairs, mostly against three oxides, and 36 of 47 n-type ones, and in wide gaps the limits can be too hopeful by 0.7 eV or more."}, "notes": ["The limits are from vacancies of Ca, Zn and O; interstitial Ca, Zn and O; the antisites O on Ca, O on Zn, Ca on O and Zn on O. Net charges are in brackets, with any spin. With its electrons paired, each is taken at its usual charges, or, if it has none, at growing charges of both signs, up to one that is too great for it, and beyond 4 only as far as its ions' full charges lead. Unpaired electrons are tried where one of those states has a level for them. A listed state needn't be the defect's stable one anywhere in the gap, and at a high charge may include carriers that the host traps beside it. The supercell has 64 atoms, and its images lie 10.3 Å apart. There, at one mean-value k-point, away from Γ, VASP relaxed 71 defect structures with PBEsol, and then, with r²SCAN, each defect's best at each charge that it held. A relaxation stops, often at its first step in the second functional, once it is predicted to gain under 4 meV more in the first or 8 meV in the second, and that gain is counted. One that runs out of steps may have up to 50 meV left. The size correction (after Kumagai and Oba) uses a static permittivity of 7.2 to 11.1 by axis.", "A limit is the Fermi level at which the first of these native defects costs nothing, and says nothing of whether a dopant dissolves or is shallow.", "The remaining notes are on the crystal's structure and ground state.", "The gap in r²SCAN is typically 20 to 30% too narrow, by our tests."], "caution": "Some of these results are doubtful; see the notes after them.", "values": {"host_band_gap_eV": 3.84, "p_type_limit_above_valence_band_eV": 0.39, "n_type_limit_below_conduction_band_eV": -0.18, "growth_for_these_limits": "the best for each doping", "are_only_lower_bounds": true}, "structure": {"cell": {"a": 6.136, "b": 7.158, "c": 5.151}, "sites": [["Ca", "4a", 0.1047, 0.1218, 0], ["Zn", "4a", 0.0729, 0.6293, 0.019], ["O", "4a", 0.047, 0.6073, 0.4016], ["O", "4a", 0.1031, 0.1405, 0.4508]], "relaxed_in": "r²SCAN", "starting_structure": "a calculated one from the Alexandria database"}, "ground_state": {"method": "r²SCAN", "program": "our DFT code", "energy_above_hull_meV_per_atom": 91, "magnetic_order": "none"}, "notes_on_the_results": {"notes": ["Aligned by the mean electrostatic potential, HSE06's valence-band top lies 0.80 eV below r²SCAN's, and its conduction-band bottom 0.34 eV above r²SCAN's, whose gap is 2.71 eV with the supercell's settings. The chemical potentials are bounded by the crystal's competing phases, calculated in our DFT code with r²SCAN at 0 K, and by O₂ at 1000 K and 1 bar, with free energies from CODATA and the NIST-JANAF tables. Any lower form of its own formula is ignored. These energies put the crystal 91 meV per atom above its competing phases of other formulas, so it is taken as level with them, which narrows the chemical potentials' range or fixes them. No growth is in equilibrium with so unstable a crystal. Its own atoms' chemical potentials are on average 0.09 eV higher than those that are used, and one element's may be many times that, which could shift a limit either way.", "p-type limit: 0.39 eV, counted from the valence-band top into the gap. With the Fermi level there, interstitial Zn (2+) costs nothing. This is with chemical potentials, counted from the elements at 0 K, of −5.34 eV for Ca, −2.17 eV for Zn and −1.10 eV for O, in equilibrium with O₂ gas at 1000 K and 1 bar, solid CaO from the Materials Project and solid ZnO from the Materials Project.", "In that growth, with the Fermi level at the valence-band top, the formation energies, in the order in which the donors would pin it, are −0.77 eV for interstitial Zn (2+), −0.56 eV for the O vacancy (2+), −0.61 eV for Zn on O (4+), −0.06 eV for interstitial Ca (2+), 0.45 eV for Ca on O (4+), 0.76 eV for Zn on O (3+, spin 1/2), 1.98 eV for Ca on O (3+, spin 1/2), 1.53 eV for Zn on O (2+), 1.54 eV for the O vacancy (+, spin 1/2), 4.16 eV for Ca on O (2+), 4.32 eV for O on Ca (2+), 3.06 eV for O on Ca (+, spin 1/2) and 3.50 eV for O on Zn (+, spin 1/2). Where a defect costs more at a greater charge, by these energies it never takes that charge with the Fermi level in the gap. Interstitial Zn (2+) has 4 O at 1.97 to 2.03 Å, and one O atom has moved 0.7 Å towards it.", "n-type limit: −0.18 eV, counted from the conduction-band bottom into the gap, and so inside the band. Only with the Fermi level there would the Ca vacancy (2−) cost nothing. In a gap this wide, the error in that edge leaves it open whether n-type doping is hindered. This is with chemical potentials, counted from the elements at 0 K, of −3.16 eV for Ca, 0.00 eV for Zn and −3.27 eV for O, in equilibrium with elemental Zn, solid CaO from the Materials Project and solid ZnO from the Materials Project.", "In that growth, with the Fermi level at the conduction-band bottom, the formation energies, in the order in which the acceptors would pin it, are 0.35 eV for the Ca vacancy (2−), 0.85 eV for interstitial O (2−), 1.96 eV for O on Ca (4−), 1.42 eV for the Zn vacancy (2−), 3.71 eV for O on Zn (4−), 3.15 eV for O on Ca (3−, spin 1/2), 4.47 eV for O on Zn (3−, spin 1/2), 7.20 eV for Zn on O (4−), 5.75 eV for Zn on O (3−, spin 1/2), 4.19 eV for O on Ca (2−), 2.38 eV for interstitial O (−, spin 1/2), 4.84 eV for O on Zn (2−), 3.33 eV for the Zn vacancy (−, spin 1/2), 3.37 eV for the Ca vacancy (−, spin 1/2), 6.07 eV for O on Ca (−, spin 1/2) and 6.66 eV for O on Zn (−, spin 1/2). Where a defect costs more at a greater charge, by these energies it never takes that charge with the Fermi level in the gap. For Zn on O (2−) and Zn on O (−) there is only a rough estimate from PBEsol, by which each would pin the Fermi level later. Around the Ca vacancy (2−), its 4 nearest O (at first 2.20 to 2.33 Å away) move by up to 0.3 Å outwards.", "HSE06 often falls short in a gap this wide. DD-RSH-CAM, a hybrid whose exact exchange follows the crystal's screening in r²SCAN, puts the band edges 5.5 eV apart, by our DFT code and without spin–orbit coupling. In oxides that is often 0.5 eV or more too wide. With its edges in place of HSE06's, the same defects would give a p-type limit of 1.66 eV and an n-type limit of 0.21 eV. In our tests on four oxides and nitrides, published n-type limits lay within about 0.2 eV of DD-RSH-CAM's, and three p-type ones between the two hybrids'.", "O on Ca (4+), O on Ca (3+) and O on Zn (2+) are left out, since each doesn't hold that charge here, and takes electrons from the valence band or from distant atoms. Ca on O (2−) and Ca on O (−) are left out, since each doesn't hold that charge here, and gives electrons to the conduction band or to distant atoms. Whether a defect holds a charge was tested only in PBEsol or r²SCAN, so a state that is left out might be held with the Fermi level between r²SCAN's band edge and HSE06's. Both limits lie beyond r²SCAN's own band edges, so such a state could pin the Fermi level sooner. A hole or an electron in a wide orbital that is made of a band's own states is taken to move with that band's edge from r²SCAN to HSE06. The formation energies above include that change, which is 1.59 eV for O on Ca (2+) and 0.80 eV for the Ca vacancy (−, spin 1/2).", "A self-trapped hole in the perfect crystal, which isn't counted here, costs nothing with the Fermi level 0.40 eV above the valence-band top, so by this method it pins the Fermi level there first.", "The remaining notes are on the crystal's structure and ground state.", "Another structure of this formula, one built by analogy with a form of SrZnO₂, in space group Pnma, lies 57 meV per atom below the crystal."]}, "run_times": {"this_property": ["Our DFT code, r²SCAN single point (16 atoms, 48 k-points): 12 s on 4 vCPUs (AMD EPYC).", "Our DFT code, HSE06 single point with band energies (16 atoms, 54 k-points, bands at 1 k-point): 81 s on 16 vCPUs (AMD EPYC).", "Our DFT code, r²SCAN single point with band energies (16 atoms, 96 k-points, bands at 4 k-points): 17 s on 4 vCPUs (AMD EPYC).", "Our DFT code, r²SCAN DFPT Γ-point phonons, permittivity and Born charges with their ground state (16 atoms, 72 k-points, further k-points of its own for the field's response): 51 s on 16 vCPUs (AMD EPYC).", "pydefect, finite-size charge corrections, 101 runs: 1 to 3 s each on 4 vCPUs, summing to 3.6 min.", "Our DFT code, r²SCAN DFPT permittivity and Born charges with their ground state (16 atoms, 72 k-points, further k-points of its own for the field's response): 28 s on 16 vCPUs (AMD EPYC).", "Our DFT code, RPA@r²SCAN dielectric matrix at one q-point with its ground state (16 atoms, 2 k-points, 944 empty bands, 150 eV screening cutoff): 19 s on 16 vCPUs (AMD EPYC).", "Our DFT code, DD-RSH-CAM single point (16 atoms, 54 k-points): 58 s on 16 vCPUs (AMD EPYC).", "Our DFT code, DD-RSH-CAM's screened stand-in single point with band energies (16 atoms, 54 k-points, bands at 1 k-point): 90 s on 16 vCPUs (AMD EPYC).", "Its runs, timed or not, include those on the perfect crystal, and any on an element, but not those behind its hull of competing phases."]}}